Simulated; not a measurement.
{"formula": "RbCaBiCl6", "space_group": "P-31c", "property": "refractive index and optical absorption", "method": {"name": "r²SCAN with spin–orbit coupling, by independent particles, with the shift that would give HSE06's gap without the coupling, and without excitons, local fields or phonons", "program": "dft", "known_error": "In our tests it missed 15 measured gaps of compounds of Tl, Pb or Bi by 0.4 eV on average, mostly too low, and eight refractive indices were 4% too high."}, "notes": ["Each transition is smeared by 0.1 eV, which limits how well an onset is placed.", "The remaining notes are on the crystal's structure and ground state.", "Without spin–orbit coupling, the gap in r²SCAN+rVV10 of a compound of Pb, Bi or Po can be far wider than the real one, as it is in PbTe and Bi₂Te₃.", "With spin–orbit coupling a gap in r²SCAN+rVV10 is usually too narrow, so it needn't be nearer the real one than the gap without."], "structure": {"cell": {"a": 7.126, "c": 13.557}, "sites": [["Rb", "2b", 0, 0, 0], ["Ca", "2c", "1/3", "2/3", 0.25], ["Bi", "2d", "2/3", "1/3", 0.25], ["Cl", "12i", 0.0012, 0.3752, 0.6358]], "relaxed_in": "r²SCAN+rVV10", "starting_structure": "a calculated one from the Alexandria database"}, "values": {"refractive_index_at_long_wavelengths": 1.79, "electronic_permittivity": 3.2, "refractive_index_at_589_nm": 1.85, "refractive_index_at_589_nm_by_polarisation": {"across c": 1.86, "along c": 1.83}, "birefringence_at_long_wavelengths": 0.024, "birefringence_at_589_nm": 0.028, "abbe_number": 17, "onset_of_direct_absorption_at_1_per_μm_eV": 4.03, "onset_above_band_gap_eV": 0.03, "onset_of_direct_absorption_at_10_per_μm_eV": 4.03, "direct_absorption_at_589_nm_per_μm": 0, "efficiency_of_an_ideal_solar_cell_0.5_μm_thick_by_direct_absorption_percent": 0.0}, "ground_state": {"method": "r²SCAN+rVV10", "program": "dft", "energy_above_hull_meV_per_atom": 26, "magnetic_order": "none"}, "notes_on_the_results": {"notes": ["Every transition is moved up by 0.55 eV, which without the coupling would make the least direct gap 5.33 eV, as in HSE06. The coupling narrows r²SCAN's least direct gap by 1.30 eV, to 3.47 eV, which the shift makes 4.03 eV. It narrows r²SCAN's band gap by 1.25 eV, and the same change turns the 5.24 eV in HSE06 into 4.00 eV.", "Up to 11 eV, the mean ε₂, smoothed by 0.1 eV, has 7 peaks, of which the lowest in energy and the most prominent are 3.8 at 4.1 eV, 4.3 at 6.0 eV, 4.2 at 7.5 eV and 2.5 at 8.4 eV.", "Without the coupling, by the same functional and shift, absorption would reach 1 per μm at 5.33 eV, which is 0.09 eV above its band gap of 5.24 eV; the index at 589 nm would be 1.80; the Abbe number would be 24.6; a film's efficiency would be 0.0%."]}, "run_times": {"this_property": ["r²SCAN single point, 2 runs (18 atoms): 13 s (32 k-points) and 23 s (75 k-points) on 4 vCPUs (Intel Xeon).", "r²SCAN single point with band energies, 2 runs (18 atoms, 32 k-points): 11 s (bands at 29 k-points) and 20 s (bands at 16 k-points) on 16 vCPUs (Intel Xeon).", "HSE06 single point with band energies (18 atoms, 12 k-points, bands at 4 k-points): 52 s on 16 vCPUs (Intel Xeon).", "r²SCAN+SOC single point with band energies (18 atoms, 32 k-points, with a search for the band edges over many further k-points): 23 s on 16 vCPUs (Intel Xeon).", "r²SCAN+SOC single point with independent-particle optics (18 atoms, 48 k-points, 1,296-point k-mesh for the optics, 378 bands): 20 min on 16 vCPUs (Intel Xeon).", "r²SCAN single point with independent-particle optics (18 atoms, 48 k-points, 1,296-point k-mesh for the optics, 189 bands): 2.9 min on 16 vCPUs (Intel Xeon).", "r²SCAN single point with independent-particle optics (18 atoms, 32 k-points, 189 bands, k·p interpolation between the k-points): 1.8 min on 4 vCPUs (Intel Xeon).", "Together these used 6.7 vCPU-hours."]}}